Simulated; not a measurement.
{"formula": "Ba4Ta2O9", "space_group": "P6_3/m", "property": "Seebeck coefficient against doping and temperature", "of": {"carriers": "holes"}, "method": {"name": "Boltzmann equation at a constant relaxation time, on r²SCAN's bands with spin–orbit coupling", "program": "The DFT code and BoltzTraP2 26.3.1", "known_error": "In our only tests with gaps over 1 eV in r²SCAN, on three oxides and TiCoSb, whose gaps reach 2.2 eV, it fell short of all 14 measured coefficients, typically by a third. Our checks add no k-points between the lines that a note describes, so a value can occasionally be off by several times what they show, above all where many bands cross near an edge, as in a supercell."}, "notes": ["Each mass is that of one parabolic band with as many holes and the same conductivity or Seebeck coefficient.", "The values without an axis are for grains of all orientations side by side.", "While one sign of carrier conducts, the coefficient depends on how the relaxation time changes with energy, and not on its length. The second set of values has scattering in proportion to the density of states, which in doped crystals missed measurements by more, nearly always falling short, and sometimes had the wrong sign.", "Doping only moves the Fermi level in the static crystal's bands, which is crude at 10²¹ per cm³. Phonon drag and polarons are left out, and whether the crystal can be so doped or so heated isn't calculated.", "The remaining notes are on the crystal's structure and ground state.", "In a wide-gap oxide of Ti, V, Nb, Ta, Mo or W, the gap in r²SCAN is typically 0 to 15% below the measured edge of absorption, by our tests."], "caution": "Some of these results are doubtful; see the notes after them.", "structure": {"cell": {"a": 6.095, "c": 16.528}, "sites": [["Ba", "2a", 0, 0, 0.25], ["Ba", "2b", 0, 0, 0], ["Ba", "4f", "1/3", "2/3", 0.1336], ["Ta", "4f", "1/3", "2/3", 0.6596], ["O", "6h", 0.4738, 0.046, 0.25], ["O", "12i", 0.1089, 0.3562, 0.6084]], "relaxed_in": "r²SCAN", "starting_structure": "a calculated one from the Materials Project"}, "values": {"net_doping_per_cm3": [1e+18, 1e+19, 1e+20, 1e+21], "seebeck_coefficient_microvolt_per_K": {"300 K": [756, 558, 360, 164], "600 K": [809, 610, 412, 213], "900 K": [838, 640, 441, 242]}, "seebeck_coefficient_with_scattering_by_density_of_states_microvolt_per_K": {"300 K": [733, 535, 338, 153], "600 K": [804, 606, 407, 211], "900 K": [834, 635, 437, 238]}, "seebeck_coefficient_by_axis_microvolt_per_K": {"a": {"300 K": [761, 563, 365, 170], "600 K": [814, 615, 417, 218], "900 K": [842, 643, 445, 246]}, "c": {"300 K": [747, 548, 350, 152], "600 K": [null, null, null, null], "900 K": [null, null, null, null]}}, "conductivity_over_relaxation_time_1e18_per_ohm_m_s": {"300 K": [0.0042, 0.042, 0.41, 3.6], "600 K": [0.0027, 0.027, 0.27, 2.5], "900 K": [0.0021, 0.021, 0.21, 1.9]}, "conductivity_over_relaxation_time_by_axis_1e18_per_ohm_m_s": {"a": {"300 K": [0.0041, 0.041, 0.41, 3.6], "600 K": [0.0028, 0.028, 0.28, 2.6], "900 K": [0.0022, 0.022, 0.21, 2.0]}, "c": {"300 K": [0.0044, 0.044, 0.43, 3.7], "600 K": [null, null, null, null], "900 K": [null, null, null, null]}}, "fermi_level_below_the_valence_band_top_eV": {"300 K": [-0.18, -0.12, -0.06, 0.01], "600 K": [-0.41, -0.29, -0.17, -0.04], "900 K": [-0.65, -0.47, -0.29, -0.1]}, "conductivity_mass_in_electron_masses": {"300 K": [6.7, 6.7, 6.8, 7.8], "600 K": [10, 10, 10, 11], "900 K": [14, 14, 14, 15]}, "seebeck_mass_in_electron_masses": {"300 K": [7.7, 7.6, 7.6, 6.9], "600 K": [5.8, 5.7, 5.7, 5.4], "900 K": [4.8, 4.8, 4.8, 4.6]}, "highest_power_factor_over_relaxation_time_1e10_W_per_m_K2_s": {"300 K": 9.9, "600 K": 11, "900 K": 11}, "doping_at_that_power_factor_per_cm3": {"300 K": 7e+20, "600 K": 1e+21, "900 K": 1e+21}, "seebeck_coefficient_at_that_power_factor_microvolt_per_K": {"300 K": 190, "600 K": 213, "900 K": 242}, "gap_of_these_bands_eV": 4.58}, "ground_state": {"method": "r²SCAN", "program": "dft", "energy_above_hull_meV_per_atom": 0, "magnetic_order": "none"}, "notes_on_the_results": {"notes": ["The holes are so heavy that they may hop rather than move in bands, which the calculation assumes.", "The bands have a gap of 4.58 eV, against a gap of 4.59 eV without spin–orbit coupling.", "The sums count the calculated bands' states within 1.2 eV of the band edges, with BoltzTraP2's limit on the Fermi function's argument (fd._FD_XMAX) set to 60. For the second set, our script finds the mean squared velocity at each energy in bins of 0.005 meV, on up to eight randomly shifted k-meshes.", "BoltzTraP2 interpolated the bands from 140 k-points that symmetry leaves distinct, and misses further points near the edges by about 3 meV. The crystal's lattice planes lie up to 16.5 Å apart, so each k-point near a band edge was put on a line of 12 across the zone, at right angles to those planes. As a check, the sums were repeated with lines of half as many, and with a Fourier series that is smoother from one line to the next, each time with other random shifts. That changes the given tables of Seebeck coefficients and conductivities by 4% or less, with a coefficient's size taken as at least 86 μV/K and at most 500. Any that it changes by over 5%, or doesn't give, is null, as is an axis's coefficient wherever its conductivity is. So is any mass or power factor that rests on one, or itself changes by over 10%, or whose best doping isn't settled.", "The highest power factor is sought among the dopings of 10¹⁷ to 10²¹ per cm³ that give the coefficient the carriers' own sign, and leave the Fermi level within 0.5 eV of the gap. At 600 and 900 K it is still rising at one of those limits.", "The remaining notes are on the crystal's structure and ground state.", "The crystal's relaxation began in space group P2_1/c with 60 atoms in the primitive cell, and ended within 0.03 Å of the higher symmetry of space group P6_3/m."]}, "run_times": {"this_property": ["r²SCAN+SOC single point with band energies, 3 runs (30 atoms, 32 k-points): from 40 s (bands at 16 k-points) to 53 s (bands at 41 k-points) on 16 vCPUs (Intel Xeon), summing to 2.3 min.", "r²SCAN+SOC single point with band energies (30 atoms, 32 k-points, bands at 95 k-points): 3.0 min on 16 vCPUs (Intel Xeon).", "BoltzTraP2, band interpolation and Boltzmann transport, 3 runs (30 atoms, 34 bands): from 33 s to 44 s (both of those: 140 irreducible k-points) on 4 vCPUs (AMD EPYC), summing to 1.9 min.", "Together these used 92 vCPU-minutes."]}}